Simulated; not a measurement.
{"formula": "V5WRu4", "space_group": "P4/mmm", "property": "electric field gradients and quadrupole couplings", "method": {"name": "r²SCAN", "program": "dft", "known_error": "In our tests on 74 crystals, none a known magnet or with a U, 83 quadrupole couplings lay typically 10% from the measured ones, but small ones can be far off, and in four salts with nearly degenerate d orbitals Fe's Mössbauer splittings were mostly 1.6 to 3 times too large."}, "notes": ["The gradients are for atoms at rest. Vzz is the tensor's principal value of largest size. A coupling is the size of eQVzz/h, for the isotope's tabulated quadrupole moment Q (Stone, IAEA, INDC(NDS)-0833, 2021). A site's number counts its element's sites in the structure's order.", "Spin–orbit coupling is left out, which can move the gradients at and beside W. In our tests it moved some heavy elements' by next to nothing, and Bi's in Bi₂Se₃ by over half.", "We haven't compared a gradient at W with measurement, so the known error doesn't cover it.", "The gradients are those of the magnetic state, whose order, uneven filling of the orbitals or slight distortion can give a site a gradient or an asymmetry that the structure's symmetry forbids. Where it makes a site's atoms differ, the largest is given. An NQR line leaves out the hyperfine field of that order, which would split it.", "The remaining notes are on the crystal's structure and ground state.", "r²SCAN can give a metal moments that are too large, or that the real one lacks, and can choose the wrong order."], "caution": "Some of these results are doubtful; see the notes after them.", "structure": {"cell": {"a": 3.007, "c": 15.057}, "sites": [["V", "1a", 0, 0, 0], ["V", "2g", 0, 0, 0.1986], ["V", "2g", 0, 0, 0.3991], ["W", "1d", 0.5, 0.5, 0.5], ["Ru", "2h", 0.5, 0.5, 0.0986], ["Ru", "2h", 0.5, 0.5, 0.2976]], "relaxed_in": "r²SCAN", "starting_structure": "a calculated one from the Alexandria database"}, "values": {"sites": {"V1": {"Vzz_1e21_V_per_m2": 0.1, "asymmetry": 0.0, "Vzz_axis": "along c", "isotope": "51V", "quadrupole_coupling_size_MHz": 0.125, "highest_NQR_line_MHz": 0.027}, "V2": {"Vzz_1e21_V_per_m2": -0.05, "asymmetry": 0.0, "Vzz_axis": "along c", "isotope": "51V", "quadrupole_coupling_size_MHz": 0.059, "highest_NQR_line_MHz": 0.013}, "V3": {"Vzz_1e21_V_per_m2": -0.03}, "W": {"Vzz_1e21_V_per_m2": 16.3, "asymmetry": 0.0}, "Ru1": {"Vzz_1e21_V_per_m2": -1.24, "asymmetry": 0.0, "isotope": "101Ru", "quadrupole_coupling_size_MHz": 13.8, "highest_NQR_line_MHz": 4.14}, "Ru2": {"Vzz_1e21_V_per_m2": -2.01, "asymmetry": 0.0, "isotope": "101Ru", "quadrupole_coupling_size_MHz": 22.3, "highest_NQR_line_MHz": 6.7}}}, "ground_state": {"method": "r²SCAN", "program": "dft", "energy_above_hull_meV_per_atom": 26, "magnetic_order": "ferromagnetic"}, "notes_on_the_results": {"notes": ["At V2, a coarser mesh of k-points changes the gradient by 19%.", "At V3, a coarser mesh of k-points changes the gradient by 37%.", "By Löwdin's projections, V1's d orbitals hold 3.80 electrons, and dxy + dx²−y² − (dxz + dyz)/2 − dz² is +0.01, with z along the axis of Vzz; V2's d orbitals hold 3.80 electrons, and dxy + dx²−y² − (dxz + dyz)/2 − dz² is −0.01, with z along the axis of Vzz; V3's d orbitals hold 3.88 electrons, and dxy + dx²−y² − (dxz + dyz)/2 − dz² is +0.01, with z along the axis of Vzz. These counts move charge from anions to cations, so they compare only between sites with like neighbours, and to about 0.03 electron. A positive imbalance makes Vzz more positive, but uneven p orbitals, which aren't counted, often outweigh it.", "At W, Ru1 and Ru2, a coarser mesh of k-points may change the gradient by up to a quarter, or by 0.04 × 10²¹ V/m² where it is small.", "At V3 the asymmetry comes out as 0.00, with Vzz along c, and 51V's coupling and highest NQR line as 0.037 and 0.008 MHz. Only Vzz is given as a value, and it shows only that the gradient is near zero, since in a metal so small a one may be mostly the k-mesh's noise."]}, "run_times": {"this_property": ["r²SCAN single point with electric field gradients, 2 runs (10 atoms, spin-polarised): 44 s (1,350 k-points) and 79 s (2,888 k-points) on 16 vCPUs (AMD EPYC).", "r²SCAN single point (10 atoms, 784 k-points, spin-polarised): 39 s on 16 vCPUs (AMD EPYC).", "Together these used 43 vCPU-minutes."]}}